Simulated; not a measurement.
{"series": "Ions by the loss of NEtMe from M(NEtMe)(OH), in the gas", "what_changes": "the central atom, M", "about": "These values are gathered from the members' own records, and the series may have further members that aren't given here. A pair of members is compared in the methods that have both. The methods disagree on it if two put it in opposite orders, each by more than any stated margin, and it's otherwise too close to tell if one is within that margin. Signs are counted likewise. A percentage is null where the mean size is within the margin. Agreement between methods doesn't show that they're right.", "quantities": [{"quantity": "the threshold at 0 K of dissociative attachment, with the electron on what is lost, in eV", "methods_and_checks": ["A threshold is the least energy that an electron has to bring for the parts at rest, with no barrier or resonance calculated, and a negative one means that the step gives out energy. Single points in PySCF, in a triple-zeta basis with diffuse functions (quadruple zeta for CCSD(T)), on ωB97X-D3(BJ) structures, with a shared spin–orbit shift and, unless the value is vertical, zero-point energy. A member may never have been made. Each ion has the lowest form that any start reached. Other isomers weren't searched for, and may lie lower. Thresholds of attachment aren't checked against measurements."], "members": [{"member": "e⁻ + Mg(NEtMe)(OH) → Mg(OH) + NEtMe⁻", "ωB97M-V": 2.39, "PBE0-D3(BJ)": 2.22, "r²SCAN-D4": 2.14, "B2GP-PLYP-D3(BJ)": 2.33, "CCSD(T)": 2.39}, {"member": "e⁻ + Se(NEtMe)(OH) → Se(OH) + NEtMe⁻", "ωB97M-V": 1.62, "PBE0-D3(BJ)": 1.67, "r²SCAN-D4": 1.55, "B2GP-PLYP-D3(BJ)": 1.66, "CCSD(T)": 1.68}], "agreement": {"margin": 0.05, "all methods": {"on_each_member's_sign": {"agree": 2, "disagree": 0}, "on_each_pair's_order": {"agree": 1, "disagree": 0}}, "PBE0-D3(BJ) against ωB97M-V": {"on_each_member's_sign": {"agree": 2, "disagree": 0}, "on_each_pair's_order": {"agree": 1, "disagree": 0}, "mean_difference": -0.06, "mean_absolute_difference_as_percent_of_the_mean_size": 5.5, "mean_absolute_difference_in_changes_between_members_as_percent_of_their_mean_size": 28.6}, "r²SCAN-D4 against ωB97M-V": {"on_each_member's_sign": {"agree": 2, "disagree": 0}, "on_each_pair's_order": {"agree": 1, "disagree": 0}, "mean_difference": -0.16, "mean_absolute_difference_as_percent_of_the_mean_size": 8.0, "mean_absolute_difference_in_changes_between_members_as_percent_of_their_mean_size": 23.4}, "B2GP-PLYP-D3(BJ) against ωB97M-V": {"on_each_member's_sign": {"agree": 2, "disagree": 0}, "on_each_pair's_order": {"agree": 1, "disagree": 0}, "mean_difference": -0.01, "mean_absolute_difference_as_percent_of_the_mean_size": 2.5, "mean_absolute_difference_in_changes_between_members_as_percent_of_their_mean_size": 13.0}, "CCSD(T) against ωB97M-V": {"on_each_member's_sign": {"agree": 2, "disagree": 0}, "on_each_pair's_order": {"agree": 1, "disagree": 0}, "mean_difference": 0.03, "mean_absolute_difference_as_percent_of_the_mean_size": 1.5, "mean_absolute_difference_in_changes_between_members_as_percent_of_their_mean_size": 7.8}}}, {"quantity": "the threshold at 0 K of dissociative ionisation, in eV", "methods_and_checks": ["A threshold is the least energy that an electron has to bring for the parts at rest, with no barrier or resonance calculated, and a negative one means that the step gives out energy. Single points in PySCF, in a triple-zeta basis with diffuse functions (quadruple zeta for CCSD(T)), on ωB97X-D3(BJ) structures, with a shared spin–orbit shift and, unless the value is vertical, zero-point energy. A member may never have been made. Each ion has the lowest form that any start reached. Other isomers weren't searched for, and may lie lower. The check that follows covers only the members that are marked as within it. On 16 measured thresholds of dissociative ionisation (of halomethanes, three hydrides and three carbonyls), ωB97M-V is off by a mean of 0.25 eV (2.1%), which passes the limit of 3% that was set beforehand, as do its trends."], "members": [{"member": "e⁻ + Mg(NEtMe)(OH) → Mg(OH)⁺ + NEtMe + 2 e⁻", "ωB97M-V": 10.29, "PBE0-D3(BJ)": 10.25, "r²SCAN-D4": 10.12, "B2GP-PLYP-D3(BJ)": 10.36, "CCSD(T)": 10.4}, {"member": "e⁻ + Se(NEtMe)(OH) → Se(OH)⁺ + NEtMe + 2 e⁻", "ωB97M-V": 11.32, "PBE0-D3(BJ)": 11.26, "r²SCAN-D4": 11.13, "B2GP-PLYP-D3(BJ)": 11.31, "CCSD(T)": 11.45}], "agreement": {"margin": 0.05, "all methods": {"on_each_member's_sign": {"agree": 2, "disagree": 0}, "on_each_pair's_order": {"agree": 1, "disagree": 0}}, "PBE0-D3(BJ) against ωB97M-V": {"on_each_member's_sign": {"agree": 2, "disagree": 0}, "on_each_pair's_order": {"agree": 1, "disagree": 0}, "mean_difference": -0.05, "mean_absolute_difference_as_percent_of_the_mean_size": 0.5, "mean_absolute_difference_in_changes_between_members_as_percent_of_their_mean_size": 1.9}, "r²SCAN-D4 against ωB97M-V": {"on_each_member's_sign": {"agree": 2, "disagree": 0}, "on_each_pair's_order": {"agree": 1, "disagree": 0}, "mean_difference": -0.18, "mean_absolute_difference_as_percent_of_the_mean_size": 1.7, "mean_absolute_difference_in_changes_between_members_as_percent_of_their_mean_size": 1.9}, "B2GP-PLYP-D3(BJ) against ωB97M-V": {"on_each_member's_sign": {"agree": 2, "disagree": 0}, "on_each_pair's_order": {"agree": 1, "disagree": 0}, "mean_difference": 0.03, "mean_absolute_difference_as_percent_of_the_mean_size": 0.4, "mean_absolute_difference_in_changes_between_members_as_percent_of_their_mean_size": 7.8}, "CCSD(T) against ωB97M-V": {"on_each_member's_sign": {"agree": 2, "disagree": 0}, "on_each_pair's_order": {"agree": 1, "disagree": 0}, "mean_difference": 0.12, "mean_absolute_difference_as_percent_of_the_mean_size": 1.1, "mean_absolute_difference_in_changes_between_members_as_percent_of_their_mean_size": 1.9}}}, {"quantity": "the threshold at 0 K of dissociative attachment, with the electron on what remains, in eV", "methods_and_checks": ["A threshold is the least energy that an electron has to bring for the parts at rest, with no barrier or resonance calculated, and a negative one means that the step gives out energy. Single points in PySCF, in a triple-zeta basis with diffuse functions (quadruple zeta for CCSD(T)), on ωB97X-D3(BJ) structures, with a shared spin–orbit shift and, unless the value is vertical, zero-point energy. A member may never have been made. Each ion has the lowest form that any start reached. Other isomers weren't searched for, and may lie lower. Thresholds of attachment aren't checked against measurements."], "members": [{"member": "e⁻ + Mg(NEtMe)(OH) → Mg(OH)⁻ + NEtMe", "ωB97M-V": 1.77, "PBE0-D3(BJ)": 1.61, "r²SCAN-D4": 1.64, "B2GP-PLYP-D3(BJ)": 1.85, "CCSD(T)": 1.86}, {"member": "e⁻ + Se(NEtMe)(OH) → Se(OH)⁻ + NEtMe", "ωB97M-V": 0.48, "PBE0-D3(BJ)": 0.49, "r²SCAN-D4": 0.38, "B2GP-PLYP-D3(BJ)": 0.53, "CCSD(T)": 0.54}], "agreement": {"margin": 0.05, "all methods": {"on_each_member's_sign": {"agree": 2, "disagree": 0}, "on_each_pair's_order": {"agree": 1, "disagree": 0}}, "PBE0-D3(BJ) against ωB97M-V": {"on_each_member's_sign": {"agree": 2, "disagree": 0}, "on_each_pair's_order": {"agree": 1, "disagree": 0}, "mean_difference": -0.075, "mean_absolute_difference_as_percent_of_the_mean_size": 7.6, "mean_absolute_difference_in_changes_between_members_as_percent_of_their_mean_size": 13.2}, "r²SCAN-D4 against ωB97M-V": {"on_each_member's_sign": {"agree": 2, "disagree": 0}, "on_each_pair's_order": {"agree": 1, "disagree": 0}, "mean_difference": -0.115, "mean_absolute_difference_as_percent_of_the_mean_size": 10.2, "mean_absolute_difference_in_changes_between_members_as_percent_of_their_mean_size": 2.3}, "B2GP-PLYP-D3(BJ) against ωB97M-V": {"on_each_member's_sign": {"agree": 2, "disagree": 0}, "on_each_pair's_order": {"agree": 1, "disagree": 0}, "mean_difference": 0.065, "mean_absolute_difference_as_percent_of_the_mean_size": 5.8, "mean_absolute_difference_in_changes_between_members_as_percent_of_their_mean_size": 2.3}, "CCSD(T) against ωB97M-V": {"on_each_member's_sign": {"agree": 2, "disagree": 0}, "on_each_pair's_order": {"agree": 1, "disagree": 0}, "mean_difference": 0.075, "mean_absolute_difference_as_percent_of_the_mean_size": 6.7, "mean_absolute_difference_in_changes_between_members_as_percent_of_their_mean_size": 2.3}}}]}